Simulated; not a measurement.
{"formula": "Ag2Cd3P10", "space_group": "R3m", "property": "point defect", "of": {"defect": "O on P's site", "site": ["P", "9b", 0.1773, 0.8227, 0.2408]}, "method": {"name": "r²SCAN supercell at one k-point, searched from several starting structures in PBEsol, corrected for its size, and set against HSE06's band edges", "program": "VASP 6.6.1, with our DFT code for the band edges and the permittivity, and pydefect 0.10.1 for the correction"}, "notes": ["O₂ is taken as no richer than at 1000 K and 1 bar, and all else is at 0 K.", "Only the nearest neighbours are listed, so longer bonds may be left out.", "The remaining notes are on the crystal's structure and ground state.", "The gap in r²SCAN is typically 20 to 30% too narrow, by our tests."], "structure": {"cell": {"a": 7.642, "c": 18.471}, "sites": [["Ag", "3a", 0, 0, 0], ["Ag", "3a", 0, 0, 0.4004], ["Cd", "9b", 0.1288, 0.8712, 0.8713], ["P", "3a", 0, 0, 0.5343], ["P", "9b", 0.1598, 0.8402, 0.7293], ["P", "9b", 0.1773, 0.8227, 0.2408], ["P", "9b", 0.1782, 0.8218, 0.3592]], "relaxed_in": "r²SCAN", "starting_structure": "a guess, made by putting other elements into another crystal's structure, and relaxing or resizing it with learned potentials"}, "values": {"host_band_gap_eV": 1.53, "stable_charges": [1, -1], "further_charges_may_be_stable": true, "transition_levels": [{"charges": "+1/-1", "above_valence_band_eV": 0.81, "below_conduction_band_eV": 0.71}], "formation_energy_with_fermi_level_at_valence_band_top_eV": {"+1": 1.33, "0": 2.15, "-1": 2.96}, "formation_energy_with_fermi_level_in_mid_gap_eV": 2.1, "growth_for_these_energies": {"favours_the_defect": "most", "chemical_potentials_from_elements_at_0_K_eV": {"O": -3.21, "P": -0.13}, "in_equilibrium_with": ["elemental Ag", "solid CdP₂ from the Materials Project", "solid Cd₂P₂O₇ from the Materials Project"]}, "capture_of_a_carrier": {"charge_before": -1, "captures": "hole", "zero_phonon_line_eV": 0.81, "relaxation_energy_eV": 0.25, "mean_phonon_energy_meV": 24, "huang_rhys_factor": 10.3, "classical_barrier_to_nonradiative_capture_eV": 0.33, "emission_peak_if_radiative_eV": 0.57, "emission_width_at_300_K_eV": 0.27}}, "ground_state": {"method": "r²SCAN", "program": "our DFT code", "energy_above_hull_meV_per_atom": 0, "magnetic_order": "none"}, "notes_on_the_results": {"notes": ["Charges from +1 to −1 were calculated, in a supercell of 60 atoms whose images lie 10.8 Å apart. There, at one mean-value k-point, away from Γ, VASP relaxed 13 defect structures with PBEsol, and then, with r²SCAN, the best at each charge that the defect held. A relaxation stops, often at its first step in the second functional, once it is predicted to gain under 4 meV more in the first or 8 meV in the second, and that gain is counted. One that runs out of steps may have up to 50 meV left. The size correction (after Kumagai and Oba) uses a static permittivity of 12.7 to 12.9 by axis. Of three sites it is on the one that is lowest at a charge of +1, by 1.48 and 1.49 eV in PBEsol. Its other charges were started only there, and on another site its levels may differ. Of the four sites that P has, only three were calculated.", "Aligned by the mean electrostatic potential, HSE06's valence-band top lies 0.24 eV below r²SCAN's, and its conduction-band bottom 0.08 eV above r²SCAN's, whose gap is 1.20 eV with the supercell's settings. Unless it is said below, a deep level stays put while those edges move, so its depth changes by that edge's shift.", "The level (+1/−1) takes more than one electron at once, but there the charge 0 lies 0.00 eV higher, so near that a negative U isn't shown.", "At a charge of +1, it has 2 P at 1.71 Å, where P had 2 P at 2.19 Å and 2 Cd at 2.63 Å (of which 2 Cd are now 3.18 to 3.23 Å away), and lies 0.6 Å off the site. At a charge of −1, it has 1 P at 1.59 Å and 2 Cd at 2.44 to 2.54 Å, where P had 2 P at 2.19 Å and 2 Cd at 2.63 Å (of which 1 P is now 2.93 Å away), and lies 0.9 Å off the site.", "At a charge of −1 the defect can capture a hole from the valence-band top, which frees 0.81 eV. The atoms then move, by 3.0 amu^½ Å in mass-weighted distance, and give 0.25 eV to phonons, so the emission peaks at 0.57 eV. Of that relaxation, 0.02 eV is the correction for the cell's size, mostly for the ions' polarisation beyond it. The motion and its forces are only those within the cell. By the forces that set off that motion, the phonons' mean energy is 24 meV, and so the Huang–Rhys factor is 10. That makes the band 0.18 eV wide at half its height in the cold, and 0.27 eV at 300 K. The two states' parabolas cross 0.33 eV up, which is the classical barrier to capture without light. Any error in HSE06's gap passes into these energies. This capture is at the level (0/−1), 0.81 eV above the valence-band top and 0.71 eV below the conduction-band bottom. That isn't among the levels above, since the state at a charge of 0 misses being stable by 0.00 eV where it comes nearest. In that state, with one unpaired electron and 47% of the atoms' spin on one P, it has 1 P at 1.59 Å and 2 Cd at 2.57 to 2.62 Å, where P had 2 P at 2.19 Å and 2 Cd at 2.63 Å (of which 1 P is now 2.72 Å away), and lies 0.5 Å off the site. Stiff modes rule the phonons' mean energy, so the Huang–Rhys factor is a lower bound. In our tests in GaN, this method's emission peaks were 0.15 to 0.9 eV too low."], "on_the_method": {"known_error": "Twenty donors' levels were 0.15 eV from measured ones on average, but the seven deeper than 0.1 eV were 0.4 off and the worst 1.4; formation energies were 0.5 eV off for Schottky and Frenkel pairs, nearly all in halides, and a like calculation of neutral oxygen vacancies was 0.8 eV off."}}, "run_times": {"this_property": ["Our DFT code, r²SCAN single point (15 atoms, 3×3×3 k-mesh): 4 s on 4 vCPUs (AMD EPYC).", "Our DFT code, HSE06 single point with band energies (15 atoms, 4×4×4 k-mesh, bands at 1 k-point): 99 s on 16 vCPUs (Intel Xeon).", "Our DFT code, r²SCAN single point with band energies (15 atoms, 4×4×4 k-mesh, bands at 4 k-points): 8 s on 4 vCPUs (AMD EPYC).", "Our DFT code, r²SCAN DFPT Γ-point phonons, permittivity and Born charges with their ground state (15 atoms, 4×4×4 k-mesh, further k-points of its own for the field's response): 64 s on 16 vCPUs (Intel Xeon).", "pydefect, finite-size charge corrections, 13 runs: 2 to 3 s each on 4 vCPUs (Intel Xeon), summing to 29 s.", "Its runs, timed or not, include those on the perfect crystal, and any on an element, but not those behind its hull of competing phases."]}}